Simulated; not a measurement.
{"formula": "LaMoN3", "space_group": "R3c", "property": "infrared spectrum", "method": {"name": "r²SCAN, from the harmonic vibrations at Γ and the Born charges", "program": "dft", "known_error": "In our tests of r²SCAN on 200 measured infrared and Raman lines of 41 crystals, half of the frequencies were within 1.6% and nine in ten within 7%, soft ones worst, but no intensity was compared with a measurement."}, "notes": ["By symmetry, the optical modes are 4A1 + 9E, seen in both Raman and infrared spectra; and 5A2, seen in neither.", "Only a few kinds of bond are examined in naming a mode's motion, so it may also stretch others.", "The lines are at their harmonic, transverse frequencies. Stability away from Γ wasn't calculated. Intensities are areas, averaged over directions and for a mole of the formula as it's written. A relative one has the largest as 100, and is null where symmetry forbids the line. Brackets give the direction of the field that is absorbed. Only the main shares of the kinetic energy are given.", "The remaining notes are on the crystal's structure and ground state.", "The gap in r²SCAN is typically 20 to 30% too narrow, by our tests."], "structure": {"cell": {"a": 5.694, "c": 14.031}, "sites": [["La", "6a", 0, 0, 0], ["Mo", "6a", 0, 0, 0.247], ["N", "18b", 0.1147, 0.335, 0.3561]], "relaxed_in": "r²SCAN", "starting_structure": "a calculated one from the Materials Project"}, "values": {"infrared_active_lines": 13, "strongest_line_cm-1": 290, "its_intensity_km_per_mol": 6342, "total_intensity_km_per_mol": 16161, "highest_polar_longitudinal_frequency_cm-1": 824, "lines": [{"frequency_cm-1": 93, "symmetry": "E (⊥ c)", "relative_intensity": 7, "raman_active": true, "kinetic_energy": "N 86%"}, {"frequency_cm-1": 129, "symmetry": "E (⊥ c)", "relative_intensity": 0, "raman_active": true, "kinetic_energy": "La 90%"}, {"frequency_cm-1": 131, "symmetry": "A2", "relative_intensity": null, "raman_active": false, "kinetic_energy": "La 99%"}, {"frequency_cm-1": 147, "symmetry": "A1 (∥ c)", "relative_intensity": 4, "raman_active": true, "kinetic_energy": "La 49%, Mo 34%, N 16%"}, {"frequency_cm-1": 152, "symmetry": "E (⊥ c)", "relative_intensity": 16, "raman_active": true, "kinetic_energy": "La 46%, Mo 29%, N 26%"}, {"frequency_cm-1": 210, "symmetry": "E (⊥ c)", "relative_intensity": 0, "raman_active": true, "kinetic_energy": "Mo 79%, N 20%"}, {"frequency_cm-1": 237, "symmetry": "A1 (∥ c)", "relative_intensity": 0, "raman_active": true, "kinetic_energy": "N 99%"}, {"frequency_cm-1": 290, "symmetry": "E (⊥ c)", "relative_intensity": 100, "raman_active": true, "kinetic_energy": "N 71%, Mo 27%"}, {"frequency_cm-1": 296, "symmetry": "A2", "relative_intensity": null, "raman_active": false, "kinetic_energy": "Mo 82%, N 17%"}, {"frequency_cm-1": 329, "symmetry": "A2", "relative_intensity": null, "raman_active": false, "kinetic_energy": "N 86%"}, {"frequency_cm-1": 362, "symmetry": "E (⊥ c)", "relative_intensity": 21, "raman_active": true, "kinetic_energy": "N 92%"}, {"frequency_cm-1": 389, "symmetry": "A1 (∥ c)", "relative_intensity": 20, "raman_active": true, "kinetic_energy": "N 72%, Mo 28%"}, {"frequency_cm-1": 475, "symmetry": "E (⊥ c)", "relative_intensity": 0, "raman_active": true, "kinetic_energy": "N 99%"}, {"frequency_cm-1": 485, "symmetry": "A2", "relative_intensity": null, "raman_active": false, "kinetic_energy": "N 98%"}, {"frequency_cm-1": 621, "symmetry": "E (⊥ c)", "relative_intensity": 70, "raman_active": true, "kinetic_energy": "N 99%", "motion": "stretches Mo–N"}, {"frequency_cm-1": 719, "symmetry": "E (⊥ c)", "relative_intensity": 4, "raman_active": true, "kinetic_energy": "N 84%, Mo 16%", "motion": "stretches Mo–N"}, {"frequency_cm-1": 771, "symmetry": "A1 (∥ c)", "relative_intensity": 12, "raman_active": true, "kinetic_energy": "N 98%", "motion": "stretches Mo–N"}, {"frequency_cm-1": 942, "symmetry": "A2", "relative_intensity": null, "raman_active": false, "kinetic_energy": "N 98%", "motion": "stretches Mo–N"}]}, "ground_state": {"method": "r²SCAN", "program": "dft", "energy_above_hull_meV_per_atom": 0, "magnetic_order": "none"}, "notes_on_the_results": {"notes": ["The Born charges, as means over directions and each element's atoms, are 4.54 for La, 7.81 for Mo and −4.12 for N. A line's dipole needn't follow from the mean Born charges, since their principal values run from 4.45 to 9.49 for Mo and from −7.22 to −2.39 for N."]}, "run_times": {"this_property": ["r²SCAN DFPT Γ-point phonons, permittivity and Born charges with their ground state (10 atoms, 5×5×5 k-mesh, further k-points of its own for the field's response): 26 s on 16 vCPUs (AMD EPYC)."]}}